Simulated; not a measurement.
{"formula": "Fr2PtBi2", "space_group": "Cmcm", "property": "Bader charges", "method": {"name": "r²SCAN+rVV10, with Bader's analysis of the density", "program": "our DFT code", "known_error": "In our tests on over 100 crystals, our DFT code's and VASP's mean charges of an element differed by 0.01 e in the median, and by about 0.3 e at most, in perchlorates, where our DFT code's match a calculation with all the electrons."}, "notes": ["A Bader charge is not an oxidation state: in a salt it's usually smaller, and in an alloy it also counts how the atoms share the space.", "Our own script averages the atoms' charges, and gives any maximum of the density on a bond between two like atoms of a non-metal or metalloid to those atoms.", "The values leave out spin–orbit coupling.", "The remaining notes are on the crystal's structure and ground state.", "Nearly all the compounds of Fr from which the hull is built are copies of like elements' compounds, so a missing competing phase is likelier than usual.", "Without spin–orbit coupling, the gap in r²SCAN+rVV10 of a compound of Pb, Bi or Po can be far wider than the real one, as it is in PbTe and Bi₂Te₃."], "structure": {"cell": {"a": 7.69, "b": 15.227, "c": 7.11}, "sites": [["Fr", "4c", 0, 0.1935, 0.25], ["Fr", "4c", 0, 0.6094, 0.25], ["Pt", "4a", 0, 0, 0], ["Bi", "8g", 0.1933, 0.903, 0.25]], "relaxed_in": "r²SCAN+rVV10", "starting_structure": "a guess, made by putting other elements into another crystal's structure, with its cell estimated from like compounds, by learned potentials and a fit to DFT's volumes"}, "values": {"mean_charges_e": {"Fr": 0.7, "Pt": -0.85, "Bi": -0.27}, "mean_basin_volumes_Å3": {"Fr": 45.0, "Pt": 28.2, "Bi": 45.0}}, "ground_state": {"method": "r²SCAN+rVV10", "program": "our DFT code", "energy_above_hull_meV_per_atom": 0, "magnetic_order": "none"}, "run_times": {"this_property": ["Our DFT code, r²SCAN+rVV10 single point with Bader charges (10 atoms, 90 k-points): 86 s on 4 vCPUs (Intel Xeon)."]}}